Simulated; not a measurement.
{"formula": "BaMo3Te3", "space_group": "P6_3/m", "property": "phonon spectrum", "method": {"name": "harmonic phonons by finite displacements in r²SCAN+rVV10", "program": "The DFT code for the forces and phonopy 4.13 for the interpolation, with our own scripts for the force constants and sums", "known_error": "In our tests on crystals that r²SCAN makes metals without moments, the entropy at 298 K was typically 2% from the measured one and at worst 13% too low (13 crystals), the highest optical frequency at Γ, without any longitudinal shift, typically 4% and at worst 14% (14), and the zone's boundary wasn't tested."}, "notes": ["The force constants are from frozen waves at 6 distinct wavevectors, on a superlattice that is at least 18 Å across.", "The k-mesh stands for a supercell 37 Å across, and not the 48 or more that we aim at in a metal, to keep within our limits on one calculation's memory and time.", "The electrons are smeared by 0.15 eV, which weakens any anomaly that comes from the Fermi surface.", "The sums over the modes are given whether or not the crystal survives to each temperature, and leave out anharmonicity, thermal expansion and the electrons' part.", "The k-points can move a metal's low modes far: in our tests a denser mesh raised one by half in one metal, and made a large imaginary one real in another.", "An instability that the Fermi surface causes between the calculated wavevectors could be missed, as could a weak one to a uniform strain.", "The Debye temperature is that of a Debye spectrum with the same mean frequency, and can lie far from the usual one, which rests on the sound waves.", "The dispersion's lines are in the reciprocal axes of the conventional cell, and run from Γ up to the wave that doubles the primitive cell. A point with * is interpolated, which is least sure for the lowest branches, and can make a real mode imaginary.", "The values leave out spin–orbit coupling."], "structure": {"cell": {"a": 9.567, "c": 4.581}, "sites": [["Ba", "2c", "1/3", "2/3", 0.25], ["Mo", "6h", 0.032, 0.1728, 0.25], ["Te", "6h", 0.374, 0.3077, 0.25]], "relaxed_in": "r²SCAN+rVV10", "starting_structure": "a calculated one from the Open Quantum Materials Database"}, "values": {"has_imaginary_modes": false, "highest_frequency_cm-1": 268, "optical_frequencies_at_gamma_cm-1": [56, 63, 70, 70, 73, 73, 82, 92, 92, 98, 101, 101, 102, 102, 105, 105, 116, 116, 116, 129, 146, 147, 165, 165, 169, 199, 199, 205, 205, 213, 239, 246, 246, 249, 251, 251, 253, 253, 265], "frequencies_at_zone_boundary_cm-1": {"M": [29, 38, 39, 47, 58, 61, 66, 69, 74, 81, 89, 94, 98, 100, 101, 101, 104, 107, 108, 113, 116, 120, 131, 142, 147, 165, 169, 170, 199, 199, 205, 206, 212, 239, 246, 246, 248, 251, 252, 253, 254, 263], "L": [59, 59, 64, 64, 78, 78, 79, 79, 87, 87, 97, 97, 111, 111, 113, 113, 116, 116, 119, 119, 124, 124, 129, 129, 153, 153, 154, 154, 181, 181, 182, 182, 191, 191, 224, 224, 259, 259, 260, 260, 266, 266], "A": [64, 64, 64, 64, 76, 76, 82, 82, 82, 82, 100, 100, 112, 112, 112, 112, 113, 113, 121, 121, 121, 121, 131, 131, 153, 153, 153, 153, 182, 182, 182, 182, 191, 191, 224, 224, 259, 259, 259, 259, 266, 266]}, "dispersion_cm-1": {"(ζ, 0, 0)": {"ζ = 0": [0, 0, 0, 56, 63, 70, 70, 73, 73, 82, 92, 92, 98, 101, 101, 102, 102, 105, 105, 116, 116, 116, 129, 146, 147, 165, 165, 169, 199, 199, 205, 205, 213, 239, 246, 246, 249, 251, 251, 253, 253, 265], "ζ = 1/4*": [17, 24, 31, 49, 63, 63, 68, 72, 77, 79, 90, 96, 96, 100, 102, 103, 103, 104, 106, 115, 116, 118, 130, 143, 147, 165, 167, 170, 199, 199, 205, 205, 212, 239, 246, 246, 249, 251, 252, 253, 253, 264], "ζ = 1/2": [29, 38, 39, 47, 58, 61, 66, 69, 74, 81, 89, 94, 98, 100, 101, 101, 104, 107, 108, 113, 116, 120, 131, 142, 147, 165, 169, 170, 199, 199, 205, 206, 212, 239, 246, 246, 248, 251, 252, 253, 254, 263]}, "(ζ, ζ, 0)": {"ζ = 0": [0, 0, 0, 56, 63, 70, 70, 73, 73, 82, 92, 92, 98, 101, 101, 102, 102, 105, 105, 116, 116, 116, 129, 146, 147, 165, 165, 169, 199, 199, 205, 205, 213, 239, 246, 246, 249, 251, 251, 253, 253, 265], "ζ = 1/3*": [37, 39, 39, 42, 60, 60, 69, 70, 70, 79, 93, 93, 97, 97, 101, 101, 105, 107, 111, 111, 119, 119, 131, 141, 147, 167, 167, 170, 199, 199, 205, 205, 212, 239, 246, 246, 248, 252, 252, 253, 253, 263], "ζ = 1/2": [29, 38, 39, 47, 58, 61, 66, 69, 74, 81, 89, 94, 98, 100, 101, 101, 104, 107, 108, 113, 116, 120, 131, 142, 147, 165, 169, 170, 199, 199, 205, 206, 212, 239, 246, 246, 248, 251, 252, 253, 254, 263]}, "(0, 0, ζ)": {"ζ = 0": [0, 0, 0, 56, 63, 70, 70, 73, 73, 82, 92, 92, 98, 101, 101, 102, 102, 105, 105, 116, 116, 116, 129, 146, 147, 165, 165, 169, 199, 199, 205, 205, 213, 239, 246, 246, 249, 251, 251, 253, 253, 265], "ζ = 1/4": [42, 42, 60, 67, 67, 72, 72, 74, 80, 86, 86, 98, 98, 99, 99, 106, 106, 113, 113, 114, 118, 118, 130, 131, 156, 156, 164, 173, 173, 184, 191, 191, 204, 204, 212, 238, 242, 242, 261, 261, 261, 262], "ζ = 1/2": [64, 64, 64, 64, 76, 76, 82, 82, 82, 82, 100, 100, 112, 112, 112, 112, 113, 113, 121, 121, 121, 121, 131, 131, 153, 153, 153, 153, 182, 182, 182, 182, 191, 191, 224, 224, 259, 259, 259, 259, 266, 266]}}, "density_of_states": {"bin_width_cm-1": 20, "percent_of_modes": [0, 2, 4, 13, 11, 20, 6, 5, 6, 9, 4, 4, 9, 6]}, "mean_frequency_cm-1": 143, "mean_frequency_by_element_cm-1": {"Ba": 77, "Mo": 199, "Te": 109}, "debye_temperature_of_the_mean_frequency_K": 275, "widest_gap_cm-1": 0, "zero_point_energy_meV_per_atom": 26.6, "vibrational_free_energy_meV_per_atom": {"50 K": 26, "100 K": 21, "200 K": -2, "298 K": -36, "600 K": -184, "1000 K": -440}, "vibrational_entropy_J_per_K_mol_atoms": {"50 K": 5.0, "100 K": 14.4, "200 K": 28.5, "298 K": 37.8, "600 K": 54.8, "1000 K": 67.5}, "isochoric_heat_capacity_J_per_K_mol_atoms": {"50 K": 9.4, "100 K": 17.5, "200 K": 22.5, "298 K": 23.8, "600 K": 24.6, "1000 K": 24.8}, "isochoric_specific_heat_at_298_K_J_per_g_K": 0.206, "mean_on_site_force_constant_N_per_m": {"Ba": 52, "Mo": 243, "Te": 99}, "rms_displacement_along_one_axis_at_298_K_Å": {"Ba": 0.107, "Mo": 0.07, "Te": 0.089}, "rms_displacement_along_one_axis_at_0_K_Å": {"Ba": 0.042, "Mo": 0.033, "Te": 0.037}, "rms_displacement_by_axis_at_298_K_Å": {"Ba": {"c": 0.098, "perpendicular to c": 0.112}, "Mo": {"c": 0.062, "perpendicular to c": 0.073}, "Te": {"c": 0.084, "perpendicular to c": 0.091}}}, "ground_state": {"method": "r²SCAN+rVV10", "program": "dft", "energy_above_hull_meV_per_atom": 52, "magnetic_order": "none"}, "notes_on_the_results": {"notes": ["The zone's boundary is listed only where a wave doubles the cell. The softest mode there has 46% of its kinetic energy on Te, 43% on Mo and 11% on Ba, and moves the atoms mostly perpendicular to c.", "The spectrum has no gap wider than 6 cm⁻¹."]}, "run_times": {"this_property": ["r²SCAN+rVV10 single point (14 atoms, 128 k-points): 22 s on 4 vCPUs (AMD EPYC).", "r²SCAN+rVV10 single point, 54 runs: from 24 s (14 atoms, 128 k-points) to 2.3 min (56 atoms, 32 k-points) on 16 vCPUs (AMD EPYC), summing to 56 min.", "phonopy, phonon spectrum and thermal properties from given force constants (14 atoms): 2 s on 4 vCPUs (AMD EPYC).", "phonopy, phonon density of states from given force constants (14 atoms): 2 s on 4 vCPUs (AMD EPYC).", "phonopy, phonon dispersion from given force constants (14 atoms): 2 s on 4 vCPUs (AMD EPYC).", "Together these used 15 vCPU-hours."]}}